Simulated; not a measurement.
{"material": "amorphous Al₄₀Ta₃₇Zr₁₈Si₅ oxide", "nominal_atomic_percent": {"Al": 13.4, "O": 66.5, "Si": 1.68, "Ta": 12.4, "Zr": 6.03}, "how_its_cells_were_made": "The learned potential PET-MAD-S 1.6 cooled 6 melts of about 100 atoms (starting temperature 4000 to 4500 K) at 87 to 98 K/ps, with its pressure corrected to DFT's, to 45% of their starting temperature, and then to 300 K in a few ps. VASP, in r²SCAN+rVV10 without spin, then relaxed each glass's atoms and volume at 0 K. Springs kept the hot anions from pairing. So fast a quench leaves more disorder than a real glass has, and the composition may really crystallise or unmix.", "cell": "Number 2 of 6. One cell's values scatter about the glass's.", "atoms_in_the_cell": {"Al": 13, "O": 66, "Si": 1, "Ta": 13, "Zr": 6}, "structure": {"method": "A learned potential's quench, last relaxed in r²SCAN+rVV10 by our DFT code.", "cubic_cell_side_angstrom": 10.702, "positions_angstrom": {"Al": [[4.86, 4.27, 9.54], [1.3, 3.17, 3.62], [9.19, 4.69, 2.17], [2.87, 4.68, 1.59], [7.98, 4.25, 10.39], [8.99, 6.56, 0.17], [5.08, 8.65, 7.56], [3.04, 6.32, 6.05], [10.42, 7.75, 1.98], [1.59, 3.28, 6.77], [6.72, 2.86, 2.5], [6.88, 6.38, 8.3], [2.95, 6.55, 8.74]], "O": [[2.93, 2.14, 4.27], [3.72, 9.17, 2.77], [6.07, 6.0, 2.78], [5.81, 2.01, 1.27], [7.37, 7.42, 0.56], [10.02, 5.33, 6.16], [9.87, 8.11, 5.36], [9.34, 6.45, 2.16], [5.09, 0.45, 4.39], [3.73, 3.59, 0.43], [8.18, 4.68, 3.81], [2.61, 4.51, 5.99], [8.03, 10.64, 9.82], [9.97, 1.29, 8.07], [7.5, 10.09, 4.55], [9.52, 4.86, 0.36], [8.06, 2.8, 9.36], [3.98, 7.24, 7.39], [5.94, 4.87, 8.18], [3.5, 0.91, 1.67], [0.99, 3.81, 8.3], [8.16, 5.86, 9.37], [1.71, 6.29, 7.54], [1.49, 0.02, 3.03], [7.79, 1.73, 3.3], [8.77, 2.26, 5.99], [6.01, 5.02, 10.7], [7.49, 7.42, 4.13], [9.59, 0.9, 1.31], [2.62, 4.43, 3.31], [0.53, 2.97, 5.36], [10.34, 3.91, 3.36], [6.0, 9.12, 6.09], [5.14, 10.62, 10.21], [9.9, 0.31, 4.41], [1.48, 4.87, 0.51], [0.09, 10.62, 10.04], [10.3, 7.82, 8.13], [2.38, 1.75, 7.15], [3.31, 4.9, 9.08], [7.3, 6.88, 6.62], [2.44, 7.5, 10.1], [2.01, 9.6, 0.57], [5.59, 3.65, 3.66], [4.91, 3.08, 6.24], [5.21, 2.57, 9.16], [6.19, 8.02, 8.8], [1.93, 9.36, 8.12], [1.43, 7.7, 2.44], [2.53, 1.65, 10.13], [7.76, 3.79, 1.46], [10.19, 7.85, 0.21], [8.57, 9.83, 6.9], [6.56, 1.03, 6.57], [0.14, 2.47, 10.44], [2.74, 10.01, 5.12], [4.3, 10.21, 7.54], [4.93, 8.25, 0.7], [9.94, 9.19, 2.83], [7.48, 4.29, 6.09], [4.54, 5.74, 5.1], [0.61, 10.38, 6.26], [1.67, 7.45, 5.38], [3.73, 6.24, 1.44], [7.33, 9.98, 1.74], [1.39, 2.5, 2.02]], "Si": [[6.21, 10.66, 5.44]], "Ta": [[3.43, 0.26, 3.43], [8.64, 0.14, 2.76], [4.51, 1.59, 0.05], [2.96, 8.15, 1.34], [9.33, 1.31, 9.85], [5.74, 6.53, 1.12], [1.73, 3.5, 9.98], [2.59, 10.63, 6.94], [7.93, 8.39, 5.61], [4.03, 3.72, 4.74], [9.59, 0.55, 6.36], [9.34, 3.86, 5.13], [0.19, 6.95, 6.63]], "Zr": [[0.71, 9.41, 4.37], [1.21, 0.87, 1.0], [6.61, 5.67, 4.74], [6.67, 9.38, 10.62], [6.56, 2.92, 7.35], [0.78, 8.82, 9.63]]}}, "density": {"method": "The volume that VASP's r²SCAN+rVV10 gave after the learned potential's quench.", "known_error": "It was 4% from the measured density (root mean square) in 45 oxide glasses and dense films.", "g_per_cm3": 5.87}, "thermal_conductivity": {"method": "Calculated by the harmonic theory of Allen and Feldman, in r²SCAN+rVV10 without spin, by our plane-wave PAW DFT code. That relaxed the cell's atoms again at its volume, to 0.003 eV/Å, and found its force constants by perturbation theory, at 500 eV and Γ. They were interpolated to 4×4×4 wavevectors, with the long-ranged forces of the Born charges. A mode's diffusivity sums its couplings to the others by the heat flux, and we gave that sum's delta function a Gaussian's standard deviation of 1.3 meV, which is four spacings of the lower half of the modes. The modes have Bose–Einstein statistics, and the structure is frozen at every temperature. Anharmonicity, the long free paths of sound waves, any electrons' heat and a film's interfaces are left out.", "known_error": "It usually reads low, and it failed its check on films. For about 55 bulk oxide glasses at room temperature, it gave a median 0.8 of the measured value, and 0.65 to 1.1 for eight in ten. About a quarter of those were measured as diffusivities, which we multiplied by our own heat capacities. For 19 oxide and nitride films the median was 0.8 too, but that range was 0.5 to 1.6, and it predicted the changes between one laboratory's films no better than assuming none. In–Zn and In–Ga–Zn oxides read 0.45 to 0.75, and no oxide of Hf or Zr could be checked. Other temperatures are nearly unchecked, and the cold values can be much lower still, as Si₃N₄'s was at 100 K.", "at_300_k_w_per_m_k": 0.826, "along_x_y_and_z_at_300_k_w_per_m_k": [0.86, 0.796, 0.821], "by_temperature_w_per_m_k": {"100 K": 0.375, "150 K": 0.539, "200 K": 0.664, "250 K": 0.757, "300 K": 0.826, "400 K": 0.917, "500 K": 0.971, "600 K": 1.0}}, "dielectric_response": {"method": "Perturbation theory in r²SCAN+rVV10 by our DFT code, on a shifted 2×2×2 mesh, with the ions' part from the harmonic modes at Γ. One soft mode can dominate that part in a cell.", "known_error": "These weren't themselves checked against measurements. In 356 oxide cells both constants were a median 2% above those of a method in VASP, whose static constant erred by about 25% against measured oxides. That one was 1.6 to 1.8 times too high for five of nine films with much La or Zr, and only 0.4 to 0.6 of the four highest measured constants, those of Nb₂O₅, SrTa₂O₆, LaLuO₃ and a bismuth borate.", "electronic_dielectric_constant": 3.87, "static_dielectric_constant": 15.9, "mean_born_charges_e": {"Al": 3.03, "O": -2.27, "Si": 3.77, "Ta": 5.77, "Zr": 5.24}}, "run_times": ["r²SCAN+rVV10 relaxation, perturbation theory with a field and Allen–Feldman sums in our DFT code (99 atoms): 488 s on 16 vCPUs (AMD EPYC)."]}